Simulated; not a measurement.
{"formula": "InMoO4", "space_group": "P2_1/c", "property": "phonon spectrum", "method": {"name": "harmonic phonons by finite displacements in r²SCAN+U", "program": "The DFT code for the forces and phonopy 4.13 for the interpolation, with our own scripts for the force constants and sums", "known_error": "In our tests of r²SCAN on magnetic insulators, mostly with a U, the highest optical frequency at Γ, without any longitudinal shift, was typically 1% from the measured one and at worst 35% (17 crystals), and the entropy, which lacks the spins' part, up to 22% too low (4)."}, "notes": ["The force constants are from frozen waves at 8 distinct wavevectors, on a superlattice that is at least 10 Å across.", "The LO–TO splitting is from Born charges and ε∞ found by perturbation theory with PBEsol+U, on the crystal as relaxed in PBEsol+U, with a U of 4.38 eV on Mo, so the longitudinal modes and the highest frequency are less sure than the rest.", "The optical frequencies at Γ are without the shift of the longitudinal modes.", "The sums over the modes are given whether or not the crystal survives to each temperature, and leave out anharmonicity, thermal expansion and the spins' part.", "An instability between the calculated wavevectors could be missed, as could a weak one to a uniform strain.", "The Debye temperature is that of a Debye spectrum with the same mean frequency, and can lie far from the usual one, which rests on the sound waves.", "The dispersion's lines are in the reciprocal axes of the conventional cell, and run from Γ up to the wave that doubles the primitive cell. A point with * is interpolated, which is least sure for the lowest branches, and can make a real mode imaginary. At ζ = 0 the longitudinal modes have their shift for that direction.", "Wavevectors q are in the reciprocal axes of the conventional cell.", "The remaining notes are on the crystal's structure and ground state.", "The gap in r²SCAN+U may be too narrow, but a U on Mo or W can also open a gap in a crystal that is really a metal.", "r²SCAN+U can choose the wrong magnetic order, or give one to a crystal that really has none.", "A U can give moments to a compound with one d electron that really has none, as it does the metal SrVO₃, and VO₂, whose ions really pair."], "caution": "The crystal's structure or ground state is in some doubt; see the notes after the results.", "values": {"has_imaginary_modes": false, "highest_frequency_cm-1": 809, "optical_frequencies_at_gamma_cm-1": [64, 68, 112, 113, 117, 131, 140, 142, 148, 161, 167, 177, 182, 188, 188, 194, 199, 204, 222, 223, 241, 246, 249, 251, 257, 274, 282, 282, 290, 298, 308, 308, 309, 320, 322, 348, 348, 366, 380, 387, 404, 421, 426, 432, 440, 444, 462, 464, 467, 491, 494, 499, 511, 522, 530, 571, 582, 614, 620, 624, 637, 649, 661, 671, 674, 733, 774, 781, 794], "highest_longitudinal_frequency_at_gamma_cm-1": 802, "frequencies_at_zone_boundary_cm-1": {"q = (1/2, 0, 0)": [52, 56, 63, 77, 116, 117, 121, 124, 133, 138, 153, 158, 158, 160, 166, 169, 190, 194, 196, 203, 227, 230, 233, 237, 250, 253, 256, 262, 271, 271, 284, 284, 295, 303, 311, 314, 315, 318, 339, 371, 374, 382, 385, 403, 417, 424, 433, 439, 443, 475, 476, 477, 500, 503, 504, 526, 530, 533, 572, 600, 614, 625, 632, 636, 652, 680, 680, 735, 739, 776, 795, 809], "q = (0, 0, 1/2)": [53, 53, 78, 78, 112, 112, 121, 121, 130, 130, 134, 134, 177, 177, 180, 180, 188, 188, 212, 212, 215, 215, 228, 228, 253, 253, 256, 256, 279, 279, 285, 285, 304, 304, 313, 313, 324, 324, 347, 347, 368, 368, 387, 387, 420, 420, 431, 431, 466, 466, 475, 475, 495, 495, 515, 515, 558, 558, 579, 579, 621, 621, 641, 641, 661, 661, 698, 698, 766, 766, 788, 788], "q = (1/2, 0, 1/2)": [76, 76, 104, 104, 110, 110, 114, 114, 146, 146, 148, 148, 156, 156, 184, 184, 193, 193, 207, 207, 220, 220, 231, 231, 254, 254, 266, 266, 282, 282, 285, 285, 291, 291, 307, 307, 310, 310, 350, 350, 372, 372, 387, 387, 413, 413, 436, 436, 466, 466, 490, 490, 501, 501, 516, 516, 531, 531, 600, 600, 623, 623, 633, 633, 667, 667, 698, 698, 766, 766, 795, 795], "q = (1/2, 1/2, 1/2)": [86, 86, 91, 91, 110, 110, 112, 112, 142, 142, 145, 145, 171, 171, 174, 174, 203, 203, 211, 211, 230, 230, 243, 243, 260, 260, 263, 263, 266, 266, 276, 276, 293, 293, 304, 304, 343, 343, 348, 348, 363, 363, 398, 398, 418, 418, 444, 444, 464, 464, 472, 472, 494, 494, 498, 498, 547, 547, 572, 572, 601, 601, 621, 621, 690, 690, 702, 702, 773, 773, 774, 774], "q = (0, 1/2, 0)": [89, 89, 95, 95, 104, 104, 114, 114, 124, 124, 126, 126, 135, 135, 180, 180, 187, 187, 194, 194, 230, 230, 239, 239, 247, 247, 257, 257, 270, 270, 299, 299, 302, 302, 316, 316, 341, 341, 360, 360, 362, 362, 393, 393, 411, 411, 444, 444, 466, 466, 474, 474, 518, 518, 529, 529, 538, 538, 561, 561, 576, 576, 642, 642, 653, 653, 714, 714, 765, 765, 779, 779], "q = (0, 1/2, 1/2)": [92, 92, 94, 94, 109, 109, 111, 111, 121, 121, 122, 122, 158, 158, 180, 180, 205, 205, 209, 209, 231, 231, 231, 231, 249, 249, 256, 256, 287, 287, 292, 292, 297, 297, 299, 299, 338, 338, 345, 345, 365, 365, 397, 397, 432, 432, 434, 434, 470, 470, 474, 474, 515, 515, 522, 522, 548, 548, 561, 561, 594, 594, 629, 629, 674, 674, 695, 695, 772, 772, 776, 776], "q = (1/2, 1/2, 0)": [95, 95, 102, 102, 106, 106, 114, 114, 124, 124, 129, 129, 156, 156, 180, 180, 195, 195, 199, 199, 229, 229, 233, 233, 245, 245, 264, 264, 270, 270, 291, 291, 306, 306, 313, 313, 343, 343, 350, 350, 371, 371, 395, 395, 411, 411, 433, 433, 468, 468, 477, 477, 486, 486, 504, 504, 541, 541, 565, 565, 598, 598, 626, 626, 662, 662, 725, 725, 766, 766, 780, 780]}, "dispersion_cm-1": {"(ζ, 0, 0)": {"ζ = 0": [0, 0, 0, 64, 68, 112, 113, 117, 131, 142, 145, 148, 161, 172, 182, 188, 188, 193, 194, 199, 210, 223, 241, 241, 246, 251, 253, 257, 274, 282, 283, 290, 298, 308, 309, 310, 322, 334, 348, 348, 371, 380, 387, 403, 421, 426, 436, 440, 444, 462, 467, 482, 491, 494, 511, 516, 522, 571, 582, 614, 620, 624, 637, 640, 649, 661, 671, 733, 734, 774, 794, 803], "ζ = 1/4*": [30, 39, 64, 72, 78, 109, 116, 126, 131, 143, 148, 153, 160, 168, 175, 183, 188, 192, 195, 198, 219, 228, 235, 241, 247, 249, 256, 265, 270, 275, 283, 287, 301, 305, 310, 311, 319, 326, 337, 369, 371, 380, 385, 404, 419, 426, 436, 438, 443, 470, 470, 480, 493, 494, 510, 521, 528, 553, 577, 608, 614, 627, 630, 642, 648, 673, 676, 734, 737, 775, 795, 806], "ζ = 1/2": [52, 56, 63, 77, 116, 117, 121, 124, 133, 138, 153, 158, 158, 160, 166, 169, 190, 194, 196, 203, 227, 230, 233, 237, 250, 253, 256, 262, 271, 271, 284, 284, 295, 303, 311, 314, 315, 318, 339, 371, 374, 382, 385, 403, 417, 424, 433, 439, 443, 475, 476, 477, 500, 503, 504, 526, 530, 533, 572, 600, 614, 625, 632, 636, 652, 680, 680, 735, 739, 776, 795, 809]}, "(0, ζ, 0)": {"ζ = 0": [0, 0, 0, 64, 68, 112, 113, 118, 131, 140, 142, 152, 161, 167, 177, 182, 188, 194, 196, 199, 204, 222, 229, 243, 246, 249, 251, 257, 274, 283, 290, 298, 304, 309, 309, 320, 322, 335, 348, 348, 366, 380, 387, 403, 421, 429, 432, 440, 459, 462, 464, 467, 491, 499, 511, 522, 530, 538, 571, 583, 614, 620, 637, 649, 661, 671, 674, 725, 733, 777, 781, 794], "ζ = 1/4*": [48, 60, 80, 83, 98, 105, 106, 116, 125, 133, 139, 141, 153, 155, 167, 172, 183, 189, 190, 212, 219, 224, 226, 239, 243, 253, 261, 266, 270, 282, 290, 300, 301, 307, 311, 319, 326, 340, 344, 356, 362, 381, 390, 401, 414, 418, 434, 448, 459, 463, 468, 475, 499, 512, 517, 527, 536, 540, 554, 580, 594, 604, 633, 642, 656, 670, 697, 717, 747, 774, 778, 791], "ζ = 1/2": [89, 89, 95, 95, 104, 104, 114, 114, 124, 124, 126, 126, 135, 135, 180, 180, 187, 187, 194, 194, 230, 230, 239, 239, 247, 247, 257, 257, 270, 270, 299, 299, 302, 302, 316, 316, 341, 341, 360, 360, 362, 362, 393, 393, 411, 411, 444, 444, 466, 466, 474, 474, 518, 518, 529, 529, 538, 538, 561, 561, 576, 576, 642, 642, 653, 653, 714, 714, 765, 765, 779, 779]}, "(0, 0, ζ)": {"ζ = 0": [0, 0, 0, 64, 68, 112, 113, 117, 131, 142, 143, 148, 161, 167, 179, 182, 188, 188, 194, 199, 221, 223, 225, 241, 246, 251, 257, 274, 282, 283, 288, 290, 298, 308, 309, 318, 322, 338, 348, 348, 371, 380, 387, 403, 421, 426, 433, 440, 444, 462, 467, 471, 491, 494, 511, 522, 528, 555, 571, 614, 620, 624, 637, 648, 649, 661, 671, 733, 737, 774, 781, 794], "ζ = 1/4*": [31, 41, 63, 71, 88, 114, 114, 118, 124, 129, 145, 149, 165, 176, 177, 186, 189, 192, 195, 197, 221, 225, 231, 232, 246, 251, 257, 274, 277, 280, 285, 294, 296, 303, 311, 313, 325, 338, 340, 351, 369, 376, 386, 397, 421, 422, 431, 435, 456, 466, 466, 481, 490, 496, 511, 518, 544, 557, 567, 605, 616, 625, 639, 646, 656, 661, 678, 718, 752, 773, 783, 793], "ζ = 1/2": [53, 53, 78, 78, 112, 112, 121, 121, 130, 130, 134, 134, 177, 177, 180, 180, 188, 188, 212, 212, 215, 215, 228, 228, 253, 253, 256, 256, 279, 279, 285, 285, 304, 304, 313, 313, 324, 324, 347, 347, 368, 368, 387, 387, 420, 420, 431, 431, 466, 466, 475, 475, 495, 495, 515, 515, 558, 558, 579, 579, 621, 621, 641, 641, 661, 661, 698, 698, 766, 766, 788, 788]}}, "density_of_states": {"bin_width_cm-1": 50, "percent_of_modes": [0, 5, 11, 9, 9, 11, 8, 7, 6, 7, 6, 4, 5, 4, 2, 5, 0]}, "mean_frequency_cm-1": 363, "mean_frequency_by_element_cm-1": {"In": 166, "Mo": 255, "O": 439}, "debye_temperature_of_the_mean_frequency_K": 696, "widest_gap_cm-1": 7, "branch_groups": [{"branches": 44, "range_cm-1": [0, 404], "kinetic_energy_percent": {"O": 50, "In": 26, "Mo": 24}}, {"branches": 28, "range_cm-1": [411, 809], "kinetic_energy_percent": {"O": 93}}], "zero_point_energy_meV_per_atom": 67.5, "vibrational_free_energy_meV_per_atom": {"50 K": 67, "100 K": 66, "200 K": 57, "298 K": 41, "600 K": -43, "1000 K": -211}, "vibrational_entropy_J_per_K_mol_atoms": {"50 K": 1.1, "100 K": 4.4, "200 K": 12.1, "298 K": 18.9, "600 K": 33.9, "1000 K": 46.0}, "isochoric_heat_capacity_J_per_K_mol_atoms": {"50 K": 2.6, "100 K": 7.5, "200 K": 15.0, "298 K": 19.0, "600 K": 23.1, "1000 K": 24.2}, "isochoric_specific_heat_at_298_K_J_per_g_K": 0.414, "mean_on_site_force_constant_N_per_m": {"In": 250, "Mo": 499, "O": 213}, "rms_displacement_along_one_axis_at_298_K_Å": {"In": 0.069, "Mo": 0.059, "O": 0.079}, "rms_displacement_along_one_axis_at_0_K_Å": {"In": 0.034, "Mo": 0.031, "O": 0.055}, "rms_displacement_by_axis_at_298_K_Å": {"In": {"a": 0.075, "b": 0.064, "c": 0.069}, "Mo": {"a": 0.06, "b": 0.058, "c": 0.058}, "O": {"a": 0.08, "b": 0.077, "c": 0.081}}}, "structure": {"cell": {"a": 7.453, "b": 5.256, "c": 7.497, "beta": 101.06}, "sites": [["In", "4e", 0.1613, 0.2385, 0.3469], ["Mo", "4e", 0.3291, 0.748, 0.6679], ["O", "4e", 0.1026, 0.5738, 0.1884], ["O", "4e", 0.1954, 0.0547, 0.091], ["O", "4e", 0.3103, 0.6071, 0.9275], ["O", "4e", 0.4429, 0.1006, 0.7916]], "relaxed_in": "r²SCAN+U (U = 2.7 eV on Mo)", "starting_structure": "a calculated one from the Alexandria database"}, "ground_state": {"method": "r²SCAN+U", "program": "dft", "energy_above_hull_meV_per_atom": 26, "magnetic_order": "ferromagnetic"}, "notes_on_the_results": {"notes": ["The zone's boundary is listed only where a wave doubles the cell. The softest mode there has 49% of its kinetic energy on In, 35% on Mo and 16% on O, and moves the atoms mostly along c.", "The forces are those of its calculated ferromagnetic order at 0 K.", "The remaining notes are on the crystal's structure and ground state.", "Another structure of this formula, one from Alexandria in space group Cmmm, lies 18 meV per atom below the crystal."]}, "run_times": {"this_property": ["r²SCAN+U single point, 163 runs (spin-polarised): from 19 s (24 atoms, 96 k-points) to 2.8 min (48 atoms, 48 k-points) on 16 vCPUs, summing to 3.1 h.", "PBEsol+U single point, 4 runs (24 atoms, spin-polarised): from 10 s (16 k-points, light settings) to 36 s (32 k-points) on 4 vCPUs (Intel Xeon), summing to 74 s.", "PBEsol+U single point (24 atoms, 128 k-points, spin-polarised): 24 s on 16 vCPUs (Intel Xeon).", "PBEsol+U search for the lowest filling of the orbitals, 2 runs (24 atoms, 12 k-points, spin-polarised, light settings): 12 s to 2.4 min each on 4 vCPUs (Intel Xeon).", "PBEsol+U relaxation (24 atoms, 32 k-points, spin-polarised, 8 steps): 14 s on 16 vCPUs (AMD EPYC).", "PBEsol+U single point with band energies, 3 runs (24 atoms, 128 k-points, spin-polarised): from 15 s (bands at 11 k-points) to 25 s (bands at 104 k-points) on 16 vCPUs (AMD EPYC), summing to 57 s.", "PBEsol+U DFPT permittivity and Born charges with their ground state (24 atoms, 90 k-points, further k-points of its own for the field's response, spin-polarised): 2.1 min on 16 vCPUs (AMD EPYC).", "phonopy, phonon spectrum and thermal properties from given force constants (24 atoms): 18 s on 4 vCPUs (Intel Xeon).", "phonopy, phonon density of states from given force constants (24 atoms): 6 s on 4 vCPUs (Intel Xeon).", "phonopy, phonon dispersion from given force constants (24 atoms): 2 s on 4 vCPUs (Intel Xeon).", "Together these used 50 vCPU-hours."]}}